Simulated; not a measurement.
{"formula": "Ca2La3Pd2", "space_group": "C2/m", "property": "electric field gradients and quadrupole couplings", "method": {"name": "r²SCAN", "program": "our DFT code", "known_error": "In our tests on 74 crystals, 83 quadrupole couplings of various elements lay typically 10% from the measured ones, and within 25% four times in five, though small ones can be far off."}, "notes": ["The gradients are for atoms at rest. Vzz is the tensor's principal value of largest size. A coupling is the size of eQVzz/h, for the isotope's tabulated quadrupole moment Q (Stone, IAEA, INDC(NDS)-0833, 2021). A site's number counts its element's sites in the structure's order.", "The gradient at Pd is what is left of large parts that cancel. In our repeats of gradients over 0.3 × 10²¹ V/m² that passed our other checks, our DFT code's and VASP's sizes differed by over a quarter at 3 of 36 sites of Pd and 12 of 55 of Pt."], "caution": "Some of these results are doubtful; see the notes after them.", "structure": {"cell": {"a": 13.325, "b": 3.986, "c": 9.591, "beta": 118.85}, "sites": [["Ca", "4i", 0.3277, 0, 0.1902], ["La", "2a", 0, 0, 0], ["La", "4i", 0.1187, 0, 0.4395], ["Pd", "4i", 0.3328, 0, 0.7542]], "relaxed_in": "r²SCAN", "starting_structure": "a calculated one from the Alexandria database"}, "values": {"sites": {"Ca": {"Vzz_1e21_V_per_m2": 2.62, "asymmetry": 0.15, "isotope": "43Ca", "quadrupole_coupling_size_MHz": 2.59, "highest_NQR_line_MHz": 0.553}, "La1": {"Vzz_1e21_V_per_m2": 8.04, "asymmetry": 0.09, "Vzz_axis": "at 85° to its shortest bond (to Pd)", "isotope": "139La", "quadrupole_coupling_size_MHz": 40.1, "highest_NQR_line_MHz": 8.58}, "La2": {"Vzz_1e21_V_per_m2": 3.14, "asymmetry": 0.69, "Vzz_axis": "at 21° to its shortest bond (to Pd)", "isotope": "139La", "quadrupole_coupling_size_MHz": 15.6, "highest_NQR_line_MHz": 3.18}, "Pd": {"Vzz_1e21_V_per_m2": -7.58, "asymmetry": 0.53, "isotope": "105Pd", "quadrupole_coupling_size_MHz": 121, "highest_NQR_line_MHz": 34.6}}}, "ground_state": {"method": "r²SCAN", "program": "our DFT code", "energy_above_hull_meV_per_atom": 36, "magnetic_order": "none"}, "notes_on_the_results": {"notes": ["At Ca and Pd, a coarser mesh of k-points may change the gradient by up to a quarter, or by 0.04 × 10²¹ V/m² where it is small."]}, "run_times": {"this_property": ["Our DFT code, r²SCAN single point with electric field gradients, 2 runs (7 atoms): 18 s (864 k-points) and 32 s (1,944 k-points) on 16 vCPUs."]}}